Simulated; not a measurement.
{"formula": "US2O9", "space_group": "P-1", "property": "spin–orbit splittings at the band edges", "method": {"name": "r²SCAN with spin–orbit coupling", "program": "dft", "known_error": "In our tests on 11 semiconductors with no atom heavier than tellurium, r²SCAN's split-off energies were typically 5% under the measured ones (in Carrier and Wei, arXiv:cond-mat/0403409), while its gaps are usually too narrow, and its spin splittings have had only one test against measurement (Sakano et al., arXiv:1205.3005)."}, "notes": ["The bands, and so the gap, were made self-consistent with spin–orbit coupling, with no atom moved.", "The crystal has an inversion, which with time reversal keeps every level twofold, so no band's spins are split.", "The remaining notes are on the crystal's structure and ground state.", "Where empty 5f levels set the gap, that in r²SCAN can be far narrower than a hybrid functional's, and we haven't tested it against measurement.", "With spin–orbit coupling a gap in r²SCAN is usually too narrow, so it needn't be nearer the real one than the gap without."], "values": {"r²SCAN_gap_without_the_coupling_eV": 2.72, "r²SCAN_gap_with_the_coupling_eV": 2.31, "valence_top_at": "Γ", "conduction_bottom_at": "Γ", "valence_spin_splitting_meV": 0, "valence_spin_splitting_coefficient_α_eV_Å": 0, "conduction_spin_splitting_meV": 0, "conduction_spin_splitting_coefficient_α_eV_Å": 0}, "structure": {"cell": {"a": 6.549, "b": 6.877, "c": 8.052, "alpha": 87.43, "beta": 78.79, "gamma": 75.14}, "sites": [["U", "2i", 0.2051, 0.1984, 0.2524], ["S", "2i", 0.0179, 0.7491, 0.1499], ["S", "2i", 0.3928, 0.259, 0.6448], ["O", "2i", 0.0208, 0.2873, 0.0157], ["O", "2i", 0.0312, 0.7942, 0.5998], ["O", "2i", 0.0992, 0.5651, 0.2374], ["O", "2i", 0.1429, 0.8951, 0.1457], ["O", "2i", 0.2083, 0.1381, 0.7381], ["O", "2i", 0.3323, 0.3173, 0.4812], ["O", "2i", 0.3826, 0.4198, 0.7528], ["O", "2i", 0.4157, 0.908, 0.3739], ["O", "2i", 0.4416, 0.1927, 0.1057]], "relaxed_in": "r²SCAN", "starting_structure": "a calculated one from the Materials Project"}, "ground_state": {"method": "r²SCAN", "program": "dft", "energy_above_hull_meV_per_atom": 0, "magnetic_order": "none"}, "notes_on_the_results": {"notes": ["Without the coupling, neither edge is a threefold level that lies clear of the other bands, so no split-off energy is given."]}, "run_times": {"this_property": ["r²SCAN+SOC single point with band energies (24 atoms, 36 k-points, with a search for the band edges): 17 min on 16 vCPUs (Intel Xeon)."]}}